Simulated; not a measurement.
{"formula": "ScOF", "space_group": "Pmmn", "property": "refractive index and optical absorption", "method": {"name": "r²SCAN+rVV10 by independent particles, moved to HSE06's gap, without excitons, local fields, phonons or spin–orbit coupling", "program": "dft", "known_error": "In our tests on 54 crystals with direct gaps over 1.2 eV, it missed the refractive index measured below the gap by 3% on average, while Abbe numbers were about a quarter too high, and absorption near the edge was often only half the measured."}, "notes": ["The onsets share the error of HSE06's gap. In our tests on 19 crystals other than halides to which it gave over 6 eV, HSE06 missed the measured gap, mostly an edge of absorption, by 0.65 eV on average, and was usually too narrow.", "The remaining notes are on the crystal's structure and ground state.", "The gap in r²SCAN+rVV10 is typically 20 to 30% too narrow, by our tests."], "caution": "The crystal's structure or ground state is in some doubt; see the notes after the results.", "values": {"refractive_index_at_long_wavelengths": 1.82, "electronic_permittivity": 3.31, "refractive_index_at_589_nm": 1.84, "refractive_index_at_589_nm_by_polarisation": {"along a": 1.84, "along b": 1.92, "along c": 1.76}, "birefringence_at_long_wavelengths": 0.152, "birefringence_at_589_nm": 0.164, "abbe_number": 48, "onset_of_direct_absorption_at_1_per_μm_eV": 6.55, "onset_above_band_gap_eV": 0.05, "onset_of_direct_absorption_at_10_per_μm_eV": 6.84, "direct_absorption_at_589_nm_per_μm": 0, "efficiency_of_an_ideal_solar_cell_0.5_μm_thick_by_direct_absorption_percent": 0.0}, "structure": {"origin_choice": 2, "cell": {"a": 3.333, "b": 3.858, "c": 5.356}, "sites": [["Sc", "2a", 0.25, 0.25, 0.191], ["O", "2b", 0.25, 0.75, 0.0605], ["F", "2b", 0.25, 0.75, 0.5701]], "relaxed_in": "r²SCAN+rVV10", "starting_structure": "a calculated one from the Open Quantum Materials Database"}, "ground_state": {"method": "r²SCAN+rVV10", "program": "dft", "energy_above_hull_meV_per_atom": 63, "magnetic_order": "none"}, "notes_on_the_results": {"notes": ["Every transition is moved up by 1.40 eV, which makes the least direct gap 6.55 eV, as in HSE06. The band gap in HSE06 is 6.50 eV, and without phonons nothing is absorbed between the two.", "The transition across r²SCAN+rVV10's least direct gap, at Γ, is weak: its Kane energy 2|p|²/m is 0.65 eV, as a mean over polarisations (1.9 along a, 0.00 along b and 0.00 along c). The first transition at that point whose mean Kane energy is 1 eV or more lies 0.28 eV higher.", "Some polarisation reaches 1 per μm at 6.55 eV, and at 7.16 eV all of them do, a spread of 0.61 eV. By axis, it is first reached at 6.55 eV along a, 6.67 eV along b and 7.16 eV along c.", "Up to 14 eV, the mean ε₂, smoothed by 0.1 eV, has peaks of 4.9 at 7.9 eV and 7.6 at 10.3 eV.", "The remaining notes are on the crystal's structure and ground state.", "The crystal lies 63 meV per atom above another structure of this formula, one from the Materials Project in space group P2_1/c."]}, "run_times": {"this_property": ["HSE06 single point with band energies (6 atoms, 90 k-points, bands at 5 k-points): 6 s on 16 vCPUs (AMD EPYC).", "r²SCAN+rVV10 single point with independent-particle optics (6 atoms, 240 k-points, 120-point k-mesh for the optics, 51 bands, k·p interpolation between the k-points): 21 s on 4 vCPUs (AMD EPYC).", "r²SCAN+rVV10 single point with independent-particle optics (6 atoms, 240 k-points, 1 k-point for the optics, 22 empty bands): 7 s on 4 vCPUs (AMD EPYC).", "Together these used 3.5 vCPU-minutes."]}}